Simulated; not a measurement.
{"formula": "SnO2", "space_group": "P4_2/mnm", "property": "point defect", "of": {"defect": "K on Sn's site"}, "method": {"name": "HSE06 supercell at one k-point, with the atoms relaxed from where r²SCAN left them after a search in PBEsol, and corrected for its size, with r²SCAN's changes of energy in a larger supercell of 144 atoms", "program": "VASP 6.6.1, with our DFT code for the band gap and the permittivities, and pydefect 0.10.1 for the correction", "known_error": "This sort of defect wasn't checked systematically, but donors' levels deeper than 0.1 eV were 0.3 eV from measured ones on average, and anion vacancies' 0.5 eV; it binds localised holes less deeply than our study in r²SCAN, by up to 2 eV in the widest gaps; those tests had no larger supercell and no relaxation in the hybrid. This method failed a later check on impurities of many sorts, though it would have passed without the cases in Ge. It missed 11 of 52 measured levels, and we allowed at most a fifth. With each missed one put at a band edge, it was off by 17% of the gap on average, and a guess of mid-gap by 24%. That leaves out 54 more, which it hadn't settled or hadn't been run for. Of the 33 in hosts other than Ge it missed 2, and was off by 9%, against that guess's 24%."}, "notes": ["Charges from +1 to −3 were calculated, in a supercell of 72 atoms whose images lie 9.5 Å apart. There, at one mean-value k-point, away from Γ, VASP relaxed 29 defect structures with PBEsol, and then, with r²SCAN, the best at each charge that the defect held. A relaxation stops, often at its first step in the second functional, once it is predicted to gain under 4 meV more in the first or 8 meV in the second, and that gain is counted. One that runs out of steps may have up to 50 meV left. The size correction (after Kumagai and Oba) uses a static permittivity of 9.6 to 11.9 by axis.", "Each charge's spin was chosen at a k-point that splits degenerate levels, and in PBEsol unless another came close there, so a higher one may be the true one. Only the nearest neighbours are listed, so longer bonds may be left out.", "The remaining notes are on the crystal's structure and ground state.", "The gap of an oxide of Zn, Cd, In or tetravalent Sn in r²SCAN is often half the real one."], "caution": "Some of these results are doubtful; see the notes after them.", "values": {"host_band_gap_eV": 2.84, "stable_charges": [0, -1, -2, -3], "further_charges_may_be_stable": true, "transition_levels": [{"charges": "0/-1", "above_valence_band_eV": 1.05, "below_conduction_band_eV": 1.79}, {"charges": "-1/-2", "above_valence_band_eV": 1.61, "below_conduction_band_eV": 1.23}, {"charges": "-2/-3", "above_valence_band_eV": 1.76, "below_conduction_band_eV": 1.08}], "capture_of_a_carrier": {"charge_before": -2, "captures": "hole", "zero_phonon_line_eV": 1.61, "relaxation_energy_eV": 0.91, "mean_phonon_energy_meV": 33, "huang_rhys_factor": null, "classical_barrier_to_nonradiative_capture_eV": 0.13, "emission_peak_if_radiative_eV": 0.7, "emission_width_at_300_K_eV": 0.54}}, "structure": {"cell": {"a": 4.76, "c": 3.201}, "sites": [["Sn", "2a", 0, 0, 0], ["O", "4f", 0.3059, 0.3059, 0]], "relaxed_in": "r²SCAN", "starting_structure": "a measured one from the Crystallography Open Database"}, "ground_state": {"method": "r²SCAN", "program": "our DFT code", "energy_above_hull_meV_per_atom": 0, "magnetic_order": "none"}, "notes_on_the_results": {"notes": ["VASP then relaxed the perfect cell and six of the defect's structures in HSE06, on the same lattice. The perfect cell's atoms hardly moved. The valence-band top is the perfect cell's highest level, moved by r²SCAN's step from its k-point to the true top, and the gap of 2.8 eV is HSE06's by our DFT code. These values leave out spin–orbit coupling, which hardly changes the ground state's gap.", "With r²SCAN, VASP also relaxed the states that are stable or nearly so in a larger supercell, of 144 atoms whose images lie 13.5 Å apart, and corrected them likewise. That changed their energies by +0.12 eV at −2 and +0.11 eV at −3. HSE06 wasn't run in that cell, and its energies at those charges are given the same changes.", "As the Fermi level rises through the gap, the defect's charge goes from 0 to −1, then −2, then −3. (0/−1) lies 1.05 eV above the valence-band top and 1.79 eV below the conduction-band bottom. (−1/−2) lies 1.61 eV above the valence-band top and 1.23 eV below the conduction-band bottom. (−2/−3) lies 1.76 eV above the valence-band top and 1.08 eV below the conduction-band bottom. No positive state was found to be stable in the gap.", "Counting from the valence-band top, the study from r²SCAN's energies, in the same gap, has (0/−1) not settled; (−1/−2) not settled; (−2/−3) at 2.24 eV. That study's energy at a charge of −2 isn't plain r²SCAN's, whose self-interaction tends to spread a carrier. The trapped hole's energy is taken from its orbital, as calculated in the same structure without that carrier. Not all of that study's levels are settled.", "At a charge of −3, it has 6 O at 2.32 to 2.47 Å, where Sn had 6 O at 2.06 Å. At a charge of −2, with one unpaired electron and 71% of the atoms' spin on one O, it has 6 O at 2.33 to 2.53 Å, where Sn had 6 O at 2.06 Å, and lies 0.4 Å off the site. At a charge of −1, with two unpaired electrons and 68% of the atoms' spin on two O, it has 6 O at 2.32 to 2.50 Å, where Sn had 6 O at 2.06 Å, and lies 0.5 Å off the site. At a charge of 0, with one unpaired electron and 85% of the atoms' spin on two O, it has 6 O at 2.29 to 2.59 Å, where Sn had 6 O at 2.06 Å, and lies 0.5 Å off the site, and one O atom has moved 1.5 Å off its site, and two O have formed a bond of 1.31 Å.", "At a charge of +1 the run of a structure that isn't among the stable ones in r²SCAN didn't finish soundly, and is left out.", "The defect's own relaxation in HSE06 gained 0.39 eV at 0, 0.91 eV at −1, 0.03 eV at −2 and 0.04 eV at −3. With self-interaction taken out, the study in r²SCAN traps a hole 2.24 eV from the valence-band top, at a charge of −2. Methods can differ by half an eV or more on such a carrier, even on one structure.", "At a charge of −2 the defect can capture a hole from the valence-band top, which frees 1.61 eV. The atoms then move, by 9.9 amu^½ Å in mass-weighted distance, and give 0.91 eV to phonons, so the emission peaks at 0.70 eV. Of that relaxation, 0.23 eV is the correction for the cell's size, mostly for the ions' polarisation beyond it. The motion and its forces are only those within the cell. By the forces that set off that motion, the phonons' mean energy is 33 meV, and so the Huang–Rhys factor is 28. That makes the band 0.41 eV wide at half its height in the cold, and 0.54 eV at 300 K. The two states' parabolas cross 0.13 eV up, which is the classical barrier to capture without light. Any error in HSE06's gap passes into these energies. Stiff modes rule the phonons' mean energy, and far softer ones the atoms' motion, so that Huang–Rhys factor can't be trusted. In our one test, HSE06 put the emission of C in GaN 0.6 eV too low.", "At a charge of +1, r²SCAN's own state would be stable. It is left out, since this method can't put a further hole's energy on the same footing as the trapped first one's, so the defect may well turn positive.", "The charge −2 is stable by only 0.07 eV, which is within this method's error, so it may not be stable at all. The larger supercell raises the level (−1/−2) by 0.12 eV, or 4% of the gap. That move may be false, since the charge −1 wasn't run there and got no change. HSE06 often makes so wide a gap too narrow, by a few tenths of an eV or, in the widest, by over 2 eV, so levels may lie further from one edge or both than is given, and one just inside the true gap may be missed.", "The functionals r²SCAN, HSE06 and DD-RSH-CAM agree that this defect can turn negative (an acceptor level), but not on whether it can also turn positive (a donor level): in r²SCAN it is stable at a charge of −1, −2 and −3; in HSE06 at 0, −1, −2 and −3; in DD-RSH-CAM at +1, −1, −2 and −3. A level counts here however deep it is, and needn't dope the crystal. In r²SCAN a state at a disputed charge isn't counted, so that difference may not be real. Further charges may be stable in r²SCAN and HSE06. Of the levels that can be compared, (−2/−3) differs most: r²SCAN, HSE06 and DD-RSH-CAM put it 79%, 62% and 72% of the way up their gaps, and differ by 17% of the gap. Levels that aren't settled in r²SCAN are left out of this comparison, and the functionals may differ more on those. These results aren't independent: each hybrid starts from r²SCAN's structures and spins and tries no other charge, and r²SCAN takes HSE06's band edges.", "Across a series of dopants on Sn's site in this crystal, r²SCAN, HSE06 and DD-RSH-CAM only partly agree on the trend of the levels that all three give as values. Among 12 dopants, 15 pairs of those levels have the same charges and lie at least 5% of the gap apart in some functional, and all three put 10 of these pairs in the same order. That leaves out any level that one of them doesn't settle, on which they may agree less. On whether a dopant can turn positive, negative, both or neither anywhere in the gap, they agree for 8 of the 12 whose stable charges all three give."]}, "run_times": {"this_property": ["Our DFT code, r²SCAN single point (6 atoms, 175 k-points): 2 s on 4 vCPUs (AMD EPYC).", "Our DFT code, HSE06 single point (6 atoms, 175 k-points): 9 s on 16 vCPUs (AMD EPYC).", "Our DFT code, r²SCAN single point with band energies (6 atoms, 250 k-points, bands at 4 k-points): 5 s on 4 vCPUs (AMD EPYC).", "Our DFT code, r²SCAN DFPT Γ-point phonons, permittivity and Born charges with their ground state (6 atoms, 192 k-points, further k-points of its own for the field's response): 4 s on one H100 GPU.", "pydefect, finite-size charge corrections, 48 runs: 2 to 8 s each on 4 vCPUs, summing to 2.2 min.", "Its runs, timed or not, include those on the perfect crystal, and the semilocal search for the defect's structures."]}}